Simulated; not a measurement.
{"formula": "TaCo4Al3", "space_group": "I4/mmm", "property": "optical response and colour of a metal", "method": {"name": "r²SCAN", "program": "dft", "known_error": "In our tests on 21 metals, its reflectance near 633 nm missed the measured one by 4 percentage points in the median, but by 19 to 28 in copper, TiN and AuAl₂, and in an earlier test by 38 in VN."}, "notes": ["The spectrum is that of independent particles, without local fields or spin–orbit coupling. The free electrons' damping isn't calculated, but taken as 0.1 eV. The transitions between bands are smeared by 0.1 eV, and their lifetimes, which would smooth peaks and dips, are left out.", "A reflectance is a flat surface's at normal incidence, and the colour is that of its mirror reflection in daylight. They and ε are means over polarisations. The film is free-standing and has that mean ε, and the sunlight is AM1.5G. The sphere is far smaller than the wavelength, and a value for a range is a mean over photon energy. The dip is the lowest clear local minimum from 390 to 750 nm, and its place is only rough.", "These are the figures of the magnetic order that is given, and can change much with that order. The plasma energy and colour can be far off if the moments are false.", "The lowest plasmon is taken as the first energy at which ε₁ rises through zero with an ε₂ under 2, or under 5 if that zero is sharp. The strongest peak of energy loss can lie far higher. Over 8 eV ε₁ often grazes zero, so the plasmon can be many eV wide, and another zero could have counted. Its energy hasn't been tested against measurement.", "The remaining notes are on the crystal's structure and ground state.", "r²SCAN puts the magnetic metals Cr, Fe and Co too low in energy beside many of their compounds, so one that has been made can seem unstable, most of all where that element is among its competing phases.", "r²SCAN can give a metal moments that are too large, or that the real one lacks, and can choose the wrong order."], "structure": {"cell": {"a": 4.1, "c": 11.61}, "sites": [["Ta", "2a", 0, 0, 0], ["Co", "8g", 0, 0.5, 0.1268], ["Al", "2b", 0, 0, 0.5], ["Al", "4e", 0, 0, 0.2524]], "relaxed_in": "r²SCAN", "starting_structure": "a calculated one from the Alexandria database"}, "values": {"unscreened_plasma_energy_of_free_electrons_eV": 3.39, "least_unscreened_plasma_energy_over_polarisations_eV": 2.2, "polarisation_of_plasmon_and_onset": "across c", "lowest_plasmon_eV": 21.04, "interband_onset_eV": null, "reflectance_percent": {"450 nm": 47, "550 nm": 44, "633 nm": 46, "650 nm": 46}, "permittivity_at_633_nm": {"ε1": 8.4, "ε2": 16}, "dip_in_reflectance": {"wavelength_nm": 560, "reflectance_percent": 44}, "interband_ε2": {"0.5 eV": 27, "0.75 eV": 23, "1 eV": 19, "1.25 eV": 19, "1.5 eV": 21, "2 eV": 15, "3 eV": 18, "5 eV": 9.0}, "colour_CIELAB": {"L*": 73, "a*": 1, "b*": -3, "C*": 3}, "sunlight_absorbed_by_an_opaque_piece_percent": 51, "daylight_through_a_10_nm_film_percent": 27, "width_of_hyperbolic_range_eV": 0.0, "absorption_of_a_small_sphere_in_water_um2_per_um3": {"400 to 700 nm": 10, "700 to 1350 nm": 5.4}, "mean_interband_ε2_from_800_to_2500_nm": 21}, "ground_state": {"method": "r²SCAN", "program": "dft", "energy_above_hull_meV_per_atom": 26, "magnetic_order": "ferromagnetic"}, "notes_on_the_results": {"notes": ["The free electrons' plasma energy is 3.39 eV (3.8 across c and 2.2 along c). The plasmon is given for light polarised across c, where the crystal conducts best. That polarisation's ε₁ first rises through zero at 1.00 eV, but with an ε₂ of 15 that is too damped to count as a plasmon. The lowest zero that is sharp, or has little loss, is the plasmon at 21.04 eV.", "Up to 8 eV, the mean ε₂ of the transitions between bands has a local peak of 19 at 3.0 eV. For light polarised across c, the ε₂ of the transitions between bands is already over 1 at 0.3 eV, the lowest energy that is looked at, so no onset is given. A clear window, in which it stays under 1 just above the plasmon, is looked for only where the plasmon lies under 5 eV.", "At 633 nm, depending on the polarisation, it reflects 43% across c and 50% along c, a contrast of 7 points.", "The absorption of a small sphere of it in water has no strong, clear peak between 0.5 and 5 eV, but rises to 57 μm² per μm³ by 5 eV. The sphere's plasmon needs ε₁ near −3.5 and a small ε₂.", "From 5.24 eV to 6.06 eV, ε₁ is negative for one polarisation and positive for another, and that is the widest of several such stretches. But to count as hyperbolic it has to be larger in size than ε₂ in both, and no such range is 0.05 eV wide. Within that stretch it comes nearest at 5.88 eV, where ε is 0.71 + 8.6i across c and −0.56 + 7.9i along c."]}, "run_times": {"this_property": ["r²SCAN single point with independent-particle optics (8 atoms, 864 k-points, 57 empty bands, k·p interpolation between the k-points, spin-polarised): 11 min on 4 vCPUs (AMD EPYC)."]}}